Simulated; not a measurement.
{"formula": "Sc3Se", "space_group": "Cmcm", "property": "electron–phonon coupling and superconductivity", "method": {"name": "An attempt at harmonic phonons and their coupling to the electrons by linear response in r²SCAN, without spin–orbit coupling, and then at the isotropic Eliashberg equations, with an assumed μ* of 0.13, the conventional value (arXiv:cond-mat/9604124), which we take at the phonons' root mean square energy", "program": "dft", "known_error": "In our tests on 39 superconductors it gave 0.3 to 5.5 times the measured transition temperature, and typically 1.3 times, on 20 its λ was typically 1.5 times the value inferred from experiment, and a few metals that hardly superconduct, or don't, got transitions of up to 12 K."}, "notes": ["The DFT code relaxed the crystal again in r²SCAN, where its volume is the same. Linear response gave its harmonic phonons and their coupling to the electrons, on a mesh that stands for a supercell 14 Å wide. The electrons' smearing of 0.4 eV, with which the phonons were calculated, can hide a weak charge-density wave. For the sums over the Fermi surface, the phonons and their coupling were interpolated onto a much denser mesh.", "The remaining notes are on the crystal's structure and ground state.", "r²SCAN can give a metal moments that are too large, or that the real one lacks, and can choose the wrong order."], "caution": "Some of these results are doubtful; see the notes after them.", "values": {"electron_phonon_coupling_lambda": null, "superconducting_temperature_K": null}, "structure": {"cell": {"a": 3.63, "b": 10.995, "c": 8.538}, "sites": [["Sc", "4c", 0, 0.0649, 0.25], ["Sc", "8f", 0, 0.362, 0.0441], ["Se", "4c", 0, 0.7623, 0.25]], "relaxed_in": "r²SCAN", "starting_structure": "a calculated one from the Alexandria database"}, "ground_state": {"method": "r²SCAN", "program": "dft", "energy_above_hull_meV_per_atom": 25, "magnetic_order": "antiferromagnetic", "kind_of_order_is_decided_in_this_method": false}, "notes_on_the_results": {"notes": ["No value is given. The ground state has moments, which a run in PBEsol didn't keep, and this calculation is of the crystal without them.", "The run's numbers follow all the same. They may be far off.", "Coupling: λ = 0.34, with 0.90 states per eV per atom at r²SCAN's Fermi level. The phonons that couple have a logarithmic mean of 16.8 meV and a root mean square of 19.5 meV, so λ⟨ω²⟩ = 129 meV². That product goes inversely as the mass of the atoms that move, so it weighs light atoms most, and compares the strength of scattering only between crystals of like masses. The highest phonon is 31.4 meV.", "Phonons under 18.0 meV give half of λ. By wavevector, the 38% of the zone that couples most strongly gives half. The three lowest of the 24 branches give 24%. By the atoms that move, Sc gives 0.23 and Se gives 0.11.", "Transition: the isotropic Eliashberg equations give none down to 0.1 K with an assumed repulsion of μ* = 0.13, and 0.25 K with 0.10.", "The coupling makes the electrons 1 + λ = 1.34 times as heavy, and with that their heat capacity over the temperature is γ = 11.33 mJ/(mol K²) per formula unit. The bands alone give a plasma energy of E = 2.3 eV and a Fermi speed of v = 0.22 × 10⁶ m/s, in the mean over directions. With no isotropic transition, no gap, penetration depth or coherence length is given.", "With an eighth of the points on the mesh for the Fermi surface, λ comes out 4% higher. The full mesh's density of states is within 3% of the converged one. The phonons' own mesh wasn't refined. At q = (0, 0, 0.5), q = (0, 1, 0.5) and q = (0.5, 0.5, 0) in the reciprocal axes of the cell that is given, where a distortion would double the primitive cell, the phonons are merely interpolated, so an instability there could be missed.", "The remaining notes are on the crystal's structure and ground state.", "The magnetic order is undecided, since the lowest states are too close to rank with confidence."]}, "run_times": {"this_property": ["r²SCAN single point, 2 runs (8 atoms): 7 s (81 k-points) and 26 s (576 k-points) on 4 vCPUs (Intel Xeon).", "r²SCAN relaxation (8 atoms, 240 k-points, 4 steps): 15 s on 16 vCPUs (Intel Xeon).", "r²SCAN DFPT electron–phonon coupling with its ground state, Boltzmann resistivity and Eliashberg equations (8 atoms, 96 k-points, 12-point q-mesh, 2,592-point fine k- and q-mesh): 49 min on 60 vCPUs (Intel Xeon).", "Together these used 49 vCPU-hours."]}}